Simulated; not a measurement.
{"formula": "HfTaCo4", "space_group": "F-43m", "property": "orbital make-up of the electronic states", "method": {"name": "r²SCAN, with Löwdin's projections of the states", "program": "our DFT code", "known_error": "In our tests on 61 crystals, our DFT code and VASP agreed within 0.05 eV on a centre and 1 point on a share nine times in ten, but another choice of orbitals often changes a share by 10 to 60% of itself, and typically moves a centre by 0.1 eV, or by 0.3 for an early metal's d and 0.7 for a metal's p."}, "notes": ["Our DFT code projects the states on free atoms' orbitals, made orthogonal by Löwdin's method, and our own script averages over energy, so counts and shares are approximate.", "A shell's centre is the mean energy of the middle 80% of its filled states, over all its element's atoms, and its marks are the means around their 10% and 90% points. Its count includes its share of the bonds, so a formally empty shell has one too.", "Energies are from the Fermi level, and states are counted down to −12 eV, or −17 for Hf 5d and Ta 5d. A shell may have gaps between its marks, so its centre is a mean and needn't be a level. Weight in a distant band can pull a mark far out, and the centre too.", "Densities of states are of both spins, and are converged to about 5%, except beside narrow peaks and in dips. Those at the Fermi level are averaged over about 0.1 eV, so beside a steep edge they take in its tail.", "The rest of the states lies in shells that aren't named, such as most elements' outer s, or in no orbital, as between the atoms. Most metals' empty p shells aren't projected on, so their neighbours' counts and shares take in part of that weight.", "These states are calculated without spin–orbit coupling, which would split Hf 5d and Ta 5d.", "The remaining notes are on the crystal's structure and ground state.", "r²SCAN puts the magnetic metals Cr, Fe and Co too low in energy beside many of their compounds, so one that has been made can seem unstable, most of all where that element is among its competing phases.", "r²SCAN can give a metal moments that are too large, or that the real one lacks, and can choose the wrong order."], "values": {"filled_shells": {"Hf 5d": {"electrons_per_atom": 3.2, "centre_eV": -2.93, "lower_mark_eV": -5.4, "upper_mark_eV": -0.6}, "Ta 5d": {"electrons_per_atom": 4.1, "centre_eV": -2.74, "lower_mark_eV": -5.1, "upper_mark_eV": -0.4}, "Co 3d": {"electrons_per_atom": 7.8, "centre_eV": -2.72, "lower_mark_eV": -4.5, "upper_mark_eV": -0.9}}, "states_at_the_fermi_level_per_eV_per_atom": 0.8, "mean_states_per_eV_per_atom_in_ranges_from_the_fermi_level": {"−1.5 to 0 eV": 0.85, "−0.3 to 0 eV": 0.68, "0 to 0.3 eV": 1.16, "0 to 1.5 eV": 1.2}, "shares_at_the_fermi_level_percent": {"Co 3d": 43, "Ta 5d": 34, "Hf 5d": 17, "the rest": 7}, "states_at_the_fermi_level_per_eV_per_atom_of_its_element": {"Hf 5d": 0.81, "Ta 5d": 1.63, "Co 3d": 0.51}}, "structure": {"cell": {"a": 6.816}, "sites": [["Hf", "4a", 0, 0, 0], ["Ta", "4c", 0.25, 0.25, 0.25], ["Co", "16e", 0.6248, 0.6248, 0.6248]], "relaxed_in": "r²SCAN", "starting_structure": "a calculated one from the Alexandria database"}, "ground_state": {"method": "r²SCAN", "program": "our DFT code", "energy_above_hull_meV_per_atom": 78, "magnetic_order": "ferromagnetic"}, "notes_on_the_results": {"notes": ["Within 1.5 eV of the Fermi level the density of states, per eV and atom and averaged over about 0.1 eV, is highest (1.77) at +0.45 eV. It stays above half of that from +0.03 to +1.03 eV. Within 1.5 eV of the Fermi level it is lowest (0.57) at +1.25 eV."]}, "run_times": {"this_property": ["Our DFT code, r²SCAN single point with density of states (6 atoms, 9×9×9 k-mesh, 17×17×17 k-mesh for the density of states, spin-polarised): 82 s on 4 vCPUs (AMD EPYC)."]}}